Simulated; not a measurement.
{"formula": "Cu2MgSnTe4", "space_group": "I-4", "property": "point defect", "of": {"defect": "Nd on Cu's site", "site": ["Cu", "2c", 0, 0.5, 0.25]}, "method": {"name": "r²SCAN+rVV10 supercell at one k-point, searched from several starting structures in PBEsol, corrected for its size, and set against HSE06's band edges, with the 4f electrons of Nd held in the core, as many as Nd³⁺ has", "program": "VASP 6.6.1, with our DFT code for the band edges and the permittivity, and pydefect 0.10.1 for the correction", "known_error": "This sort of defect wasn't checked systematically, but donors' levels deeper than 0.1 eV were 0.4 eV from measured ones on average, and anion vacancies' 0.6 eV; any level at which the 4f shell of Nd gains or loses an electron is missing, and so is any charge that needs one; formation energies were 0.5 eV off for Schottky and Frenkel pairs, nearly all in halides, and a like calculation of neutral oxygen vacancies was 0.8 eV off."}, "notes": ["Charges from +2 to 0 were calculated, in a supercell of 48 atoms whose images lie 11.6 Å apart. There, at one mean-value k-point, away from Γ, VASP relaxed 15 defect structures with PBEsol, and then, with r²SCAN+rVV10, the best at each charge that the defect held. A relaxation stops, often at its first step in the second functional, once it is predicted to gain under 4 meV more in the first or 8 meV in the second, and that gain is counted. One that runs out of steps may have up to 50 meV left. The size correction (after Kumagai and Oba) uses a static permittivity of 11.8 to 12.0 by axis, from our DFT code's perturbation theory with r²SCAN. That functional gives this crystal a direct gap of only 0.30 eV, so the permittivity is a rough one, from a coarse k-mesh that avoids the points of high symmetry. Of two sites it is on the one that is lowest at a charge of +2, by 0.12 eV in PBEsol. Its other charges were started only there, and on another site its levels may differ.", "The remaining notes are on the crystal's structure and ground state.", "The ground state's two gaps alone don't show whether spin–orbit coupling has inverted the bands.", "r²SCAN+rVV10 puts Cu's and Ag's filled d levels too high, so such a compound's gap is typically 0.6 to 1.1 eV too narrow, and can close.", "With spin–orbit coupling a gap in r²SCAN+rVV10 is usually too narrow, unless the bands are inverted, so it needn't be nearer the real one than the gap without."], "caution": "Some of these results are doubtful; see the notes after them.", "values": {"host_band_gap_eV": 0.71, "stable_charges": [2, 1, 0], "further_charges_may_be_stable": true, "transition_levels": [{"charges": "+2/+1", "above_valence_band_eV": 0.36, "below_conduction_band_eV": 0.35}, {"charges": "+1/0", "above_valence_band_eV": 0.39, "below_conduction_band_eV": 0.32}], "formation_energy_with_fermi_level_at_valence_band_top_eV": {"+2": 1.65, "+1": 2.0, "0": 2.39}, "formation_energy_with_fermi_level_in_mid_gap_eV": 2.36, "growth_for_these_energies": {"favours_the_defect": "most", "chemical_potentials_from_elements_at_0_K_eV": {"Nd": -4.09, "Cu": 0.0}, "in_equilibrium_with": ["the phases into which the crystal would decompose, in its place", "elemental Cu", "solid SnTe from the Materials Project", "solid Cu₅Sn₂Te₇ from the Materials Project", "solid Nd₁₀Te₁₉ (structure by analogy)"]}, "unpaired_electrons_outside_4f_shells": {"+2": 0, "+1": 1, "0": 0}, "capture_of_a_carrier": {"charge_before": 1, "captures": "hole", "zero_phonon_line_eV": 0.36, "relaxation_energy_eV": 0.23, "mean_phonon_energy_meV": 10, "huang_rhys_factor": 23.6, "classical_barrier_to_nonradiative_capture_eV": 0.02, "emission_peak_if_radiative_eV": null, "emission_width_at_300_K_eV": null}}, "structure": {"cell": {"a": 6.178, "c": 12.358}, "sites": [["Cu", "2a", 0, 0, 0], ["Cu", "2c", 0, 0.5, 0.25], ["Mg", "2b", 0, 0, 0.5], ["Sn", "2d", 0, 0.5, 0.75], ["Te", "8g", 0.2196, 0.2509, 0.1233]], "relaxed_in": "r²SCAN+rVV10", "starting_structure": "a calculated one from the Open Quantum Materials Database"}, "ground_state": {"method": "r²SCAN+rVV10", "program": "our DFT code", "energy_above_hull_meV_per_atom": 30, "magnetic_order": "none"}, "notes_on_the_results": {"notes": ["Aligned by the mean electrostatic potential, HSE06's valence-band top lies 0.41 eV below r²SCAN+rVV10's, and its conduction-band bottom 0.09 eV above r²SCAN+rVV10's, whose gap is 0.21 eV with the supercell's settings. These values leave out spin–orbit coupling, which narrows the ground state's gap by 0.15 eV. Unless it is said below, a deep level stays put while those edges move, so its depth changes by that edge's shift.", "At a charge of +2, it has 5 Te at 2.96 to 3.55 Å, 1 Cu at 3.06 Å, 1 Mg at 3.48 Å and 1 Sn at 3.48 Å, where Cu had 4 Te at 2.58 Å (of which 1 Te is now 4.09 Å away), and lies 1.8 Å off the site. At a charge of +1, with one unpaired electron and 54% of the atoms' spin on three Te and one Sn, it has 1 Cu at 3.02 Å, 6 Te at 3.04 to 3.41 Å, 1 Sn at 3.11 Å and 1 Mg at 3.37 Å, where Cu had 4 Te at 2.58 Å (of which 1 Te is now 4.59 Å away), and lies 2.2 Å off the site. At a charge of 0, it has 1 Sn at 3.00 Å, 1 Cu at 3.05 Å, 6 Te at 3.06 to 3.44 Å and 1 Mg at 3.42 Å, where Cu had 4 Te at 2.58 Å (of which 1 Te is now 4.56 Å away), and lies 2.3 Å off the site, and two Te have formed a bond of 3.30 Å.", "These energies put the crystal 30 meV per atom above its competing phases of other formulas, so it is taken as level with them, which narrows the chemical potentials' range or fixes them.", "At a charge of +1 the defect can capture a hole from the valence-band top, which frees 0.36 eV. The atoms then move, by 8.4 amu^½ Å in mass-weighted distance, and give 0.23 eV to phonons, so the emission peaks at 0.13 eV. By the forces that set off that motion, the phonons' mean energy is 10 meV, and so the Huang–Rhys factor is 24. That makes the band 0.11 eV wide at half its height in the cold, and 0.26 eV at 300 K. The two states' parabolas cross 0.02 eV up, which is the classical barrier to capture without light. Any error in HSE06's gap passes into these energies. Stiff modes rule the phonons' mean energy, so the Huang–Rhys factor is a lower bound. This isn't the light of a transition within Nd's own d or f shells, which wasn't calculated. By these energies so much of what the capture frees goes to phonons that it would hardly give light, so its peak and width are only for information. In our tests in GaN, this method's emission peaks were 0.15 to 0.9 eV too low.", "The 4f electrons of Nd are held in the core, so any band edge, level or trapping that they would bring is left out. No run was made at a negative charge, since the search stops where PBEsol shows no level of the defect's own for more electrons, so such a state isn't ruled out. Not every starting structure settled in the search for a distortion that traps an electron at a charge of +2, so a lower state at a charge of +1 may have been missed.", "The level (+2/+1) lies inside r²SCAN's own valence band, and would leave the gap if it moved with that edge to HSE06's. The level (+1/0) lies inside r²SCAN's own valence band, and would leave the gap if it moved with that edge to HSE06's. The charge +1 is stable by only 0.01 eV, which is within this method's error, so it may not be stable at all. At a charge of +1 and 0 it has moved so far that it is really an interstitial beside a vacancy. Only the nearest neighbours are listed, so longer bonds may be left out."]}, "run_times": {"this_property": ["Our DFT code, r²SCAN single point, 2 runs (8 atoms): 8 s (36 k-points) and 13 s (144 k-points) on 4 vCPUs (AMD EPYC).", "Our DFT code, r²SCAN single point with band energies, 3 runs (8 atoms, 5×5×5 k-mesh): from 11 s (bands at 3 k-points) to 29 s (bands at 80 k-points) on 4 vCPUs (AMD EPYC), summing to 53 s.", "Our DFT code, HSE06 single point with band energies, 2 runs (8 atoms, 75 k-points): 70 s (bands at 3 k-points) and 91 s (bands at 2 k-points) on 16 vCPUs.", "Our DFT code, HSE06 single point (8 atoms, 75 k-points): 54 s on 16 vCPUs (Intel Xeon).", "Our DFT code, r²SCAN single point with band energies (8 atoms, 75 k-points, bands at 4 k-points): 14 s on 4 vCPUs (Intel Xeon).", "Our DFT code, r²SCAN DFPT permittivity and Born charges with their ground state (8 atoms, 32 k-points): 14 min on 4 vCPUs (Intel Xeon).", "Our DFT code, r²SCAN DFPT Γ-point phonons with their ground state (8 atoms, 32 k-points): 14 min on 16 vCPUs (Intel Xeon).", "pydefect, finite-size charge corrections, 13 runs: 2 to 4 s each on 4 vCPUs, summing to 34 s.", "Its runs, timed or not, include those on the perfect crystal, and any on an element, but not those behind its hull of competing phases."]}}